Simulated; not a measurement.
{"formula": "Fr2AgF4", "space_group": "Cmce", "property": "magnetic ordering temperature, exchange couplings and magnons", "method": {"name": "r²SCAN fit to collinear orders' energies, with a classical Monte Carlo", "program": "The DFT code and UppASD 6.0.2", "known_error": "Our tests had too few crystals with such spins to give its error."}, "notes": ["These values belong to the calculated collinear order, which may well not be the real one, and another order would have others.", "The couplings are from the energies of collinear orders, with the relaxed crystal held. 15 runs were made, in cells of up to 28 atoms. The k-meshes have 32 to 64 points.", "The Curie–Weiss temperature is much rougher than an ordering temperature, and can have the wrong sign where couplings compete.", "A coupling's neighbours are the number of such pairs that an atom of its first site has, on average.", "With the same couplings, quantum spins S would have mean-field and Curie–Weiss temperatures (S + 1)/S times as large as these classical ones.", "The values leave out spin–orbit coupling.", "The remaining notes are on the crystal's structure and ground state.", "Nearly all the compounds of Fr from which the hull is built are copies of like elements' compounds, so a missing competing phase is likelier than usual.", "r²SCAN can choose the wrong magnetic order, or give one to a crystal that really has none."], "caution": "Some of these results are doubtful; see the notes after them.", "values": {"curie_temperature_K": 18, "mean_field_temperature_K": 72, "curie_weiss_temperature_K": 72, "model_keeps_the_order": true, "magnon_bandwidth_meV": 89, "mean_spins_with_what_they_induce_μB": {"Ag": 1.0}, "chief_couplings": [{"pair": "Ag–Ag", "distance_Å": 4.61, "neighbours": 4, "J_meV": 5.54}, {"pair": "Ag–Ag", "distance_Å": 6.52, "neighbours": 4, "J_meV": 0.13}, {"pair": "Ag–Ag", "distance_Å": 9.23, "neighbours": 2, "J_meV": -2.01}]}, "structure": {"cell": {"a": 14.652, "b": 6.524, "c": 6.524}, "sites": [["Fr", "8d", 0.3562, 0, 0], ["Ag", "4a", 0, 0, 0], ["F", "8d", 0.1452, 0, 0], ["F", "8f", 0, 0.2285, 0.2285]], "relaxed_in": "r²SCAN", "starting_structure": "a guess, made by putting other elements into another crystal's structure, with its cell estimated from like compounds, by learned potentials and a fit to DFT's volumes"}, "ground_state": {"method": "r²SCAN", "program": "dft", "energy_above_hull_meV_per_atom": 0, "magnetic_order": "ferromagnetic", "kind_of_order_is_decided_in_this_method": false}, "notes_on_the_results": {"notes": ["They are fitted to E = −Σ J e·e over pairs of unit vectors, so a positive J favours parallel spins. There are 6 couplings, out to 9.2 Å, which take in those of longer bonds. Of the couplings, 2 are too small to tell from none, and taken as none. The fit has no separate term for one bond within that reach, at 9.23 Å, so its coupling is either missing or taken in by others. The fit misses the energies by 0.04 meV per spin, where those energies span 22 meV per spin. Divalent silver is like divalent copper, for which KCuF₃ came out over four times too warm, and it has hardly been tested here.", "All of one atom's couplings add up to: Ag +18.6 meV.", "In the model this order is stable against every small turn, so no spiral, canting or other order lies lower.", "In one direction its order has next to no stiffness, since its layers or chains are hardly coupled or since couplings cancel, and a lone layer or chain of such spins never quite orders. So the Monte Carlo's figure is only an estimate: the temperature at which the order spreads across the finite sample that was simulated, or across one of its layers. Whether and where the real crystal orders would depend on its anisotropy and on quantum fluctuations, which are left out.", "The magnons are from linear spin-wave theory without anisotropy, and the long waves depend too much on distant couplings to be settled.", "The remaining notes are on the crystal's structure and ground state.", "The magnetic order is undecided, since the lowest states are too close to rank with confidence.", "Without a U, the gap in r²SCAN of a compound with moments on an open d shell can be several times too narrow."]}, "run_times": {"this_property": ["r²SCAN single point, 14 runs (spin-polarised): from 21 s (14 atoms, 64 k-points) to 2.0 min (28 atoms, 36 k-points) on 16 vCPUs, summing to 15 min.", "r²SCAN single point (14 atoms, 64 k-points, spin-polarised): 67 s on 4 vCPUs (Intel Xeon).", "UppASD, classical Heisenberg Monte Carlo temperature scan with the model's ground state and spin waves (2 spins and 10 couplings per cell, supercells of some thousands of spins): 67 s on 16 vCPUs (AMD EPYC).", "Together these used 4.3 vCPU-hours."]}}